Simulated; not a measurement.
{"series": "Selective deposition: a molecule's loss from a layer of each inhibitor on amorphous Al₂O₃ with 7.2 OH per nm², by heat", "what_changes": "the inhibitor", "about": "These values are gathered from the members' own records, and the series may have further members that aren't given here. A pair of members is compared in the methods that have both. The methods disagree on it if two put it in opposite orders, each by more than any stated margin, and it's otherwise too close to tell if one is within that margin. Signs are counted likewise. A percentage is null where the mean size is within the margin. Agreement between methods doesn't show that they're right.", "quantities": [{"quantity": "the energy of the fastest reaction's top, from the reactants, in eV", "methods_and_checks": ["Each member is the first loss from one small, full layer, of a molecule from its better-held half (or of the nearest pairs, for a disulfide). A molecule's going back as it came is left out of the losses by heat. Which sorts were searched depends on what lies near those molecules, such as a proton of the face's, so a difference between members may be their packings' doing. A lower path, or another reaction altogether, may exist. Plane-wave PAW DFT on slabs in the DFT code. Learned potentials proposed the structures, r²SCAN+rVV10 converged them, and any other method is a single point on those. Energies have no zero-point terms. The fastest of the searched reactions is taken for each member, by transition-state theory at 250 °C and 10 Pa, so its sort can change along the series. No rate can exceed the gas's collisions with a site. A star marks what is bound to the surface, and an amorphous face is one small patch, whose sites may not be typical. A product can fall back until its by-product leaves, or until a further step uses it up, which is assumed to take a second. An H atom that splits off an arriving molecule on a metal is assumed not to return. This method's transition states missed our check against measurements: r²SCAN+rVV10 put 18 of 19, mostly of small molecules on silicon and metals, lower against the gas than experiments do, and was off by 0.38 eV on average (76% of their mean size, or 3.7 decades in a rate at 250 °C), and rev-vdW-DF2 by 0.30 eV (59%). A second check judged r²SCAN+rVV10's mean errors by pass marks that we fixed beforehand. Its measurements are mostly of small molecules, and its desorptions mostly of weakly bound ones, near 200 K. The 55 free-energy barriers to desorption from metals were 22% off, mostly too high, which passes, but is no better than guessing one value for all (rev-vdW-DF2 was 30% off, mostly too low, and misses). Without Au and Ag r²SCAN+rVV10's error is 32%, which would miss. The 31 on bare oxides and graphite were 18% off, which passes (rev-vdW-DF2 was 29% off, and misses). The 20 prefactors of desorption were 1.5 decades off, mostly too high, which only just passes, but is no better than guessing one value for all. The 16 free-energy barriers to a first reaction on metals were 26% off, mostly too low, which misses (rev-vdW-DF2 was 26% off, mostly too low, and misses). The 14 free-energy barriers to a layer's decomposition on metals were 51% off, mostly too high, which misses, and is no better than guessing one value for all (rev-vdW-DF2 was 50% off, and misses). The worst was four times too high, in a perfect layer that left its fragments no free site, and 3 more layers gave no value. The 10 chances that a precursor reacts at a collision were 4.2 decades off, too high in 8, which misses, and is no better than guessing one value for all (rev-vdW-DF2 was 4.0 decades off, too high in 8, and misses). About half of those references are our estimates from the dose that saturates a face, whereas the calculation is for its best site. The 12 chances that H₂ or CH₄ reacts at a collision with a metal were 1.6 decades off, too high in 12, which passes (rev-vdW-DF2 was 1.0 decades off, too high in 10, and passes). The 43 full layers' densities were 27% off, which misses. On metals the outcome was right for 42 of 43 molecules that react on heating, and 18 of 27 that leave whole, which misses. Another 5 of its slowest cases hadn't ended. No rate was checked for a precursor of Mo, Ru or Hf, on a native oxide, or for any precursor on a layer. These are calculated steps on ideal slabs, and no forecast of whether or where a film grows, even where the methods agree. A rule that we built on such steps called 22 of 50 published cases of selective deposition rightly (44%), where always saying “no selectivity” gets 25."], "members": [{"member": "APTES [(3-aminopropyl)triethoxysilane]", "note": "C₇H₁₈NO₃Si* + H* → C₇H₁₉NO₃Si. In r²SCAN+rVV10 its products lie 1.89 eV above that top, which can matter more to its rate.", "r²SCAN+rVV10": 0.8, "rev-vdW-DF2": 0.73, "optB88-vdW": 0.76, "ωB97M-V": 0.87}, {"member": "BuNH₂ [butylamine]", "note": "BuNH₂* → BuNH₂. The path rises to its products with no saddle. The layer is crowded, in that its weakest molecule gains 0.3 eV less than a lone one in r²SCAN+rVV10. Any one molecule's loss can relieve that, so a fast loss may only thin the layer."}, {"member": "BuPO₃H₂ [butylphosphonic acid]", "note": "BuPO₃H₂* → BuPO₃H₂. It's taken to be uphill all the way. No sound path was joined for this desorption, so a barrier above its products isn't ruled out. The layer is crowded, in that its weakest molecule gains 0.4 eV less than a lone one in r²SCAN+rVV10. Any one molecule's loss can relieve that, so a fast loss may only thin the layer."}, {"member": "CF₃COOH [trifluoroacetic acid]", "note": "C₂F₃O₂* + H* → CF₃COOH. In r²SCAN+rVV10 its products lie 0.82 eV above that top, which can matter more to its rate. The layer is crowded, in that its weakest molecule gains 0.7 eV less than a lone one in r²SCAN+rVV10. Any one molecule's loss can relieve that, so a fast loss may only thin the layer.", "optB88-vdW": 0.77, "HSE06-D3(BJ)": 0.93, "ωB97M-V": 0.92}, {"member": "CF₃C₂H₄SH [3,3,3-trifluoropropanethiol]", "note": "C₃H₄F₃S* + H* → CF₃C₂H₄SH. In r²SCAN+rVV10 its products lie 0.90 eV above that top, which can matter more to its rate. The layer is crowded, in that its weakest molecule gains 0.3 eV less than a lone one in r²SCAN+rVV10. Any one molecule's loss can relieve that, so a fast loss may only thin the layer.", "r²SCAN+rVV10": 0.24, "rev-vdW-DF2": 0.19, "optB88-vdW": 0.2, "HSE06-D3(BJ)": 0.29, "ωB97M-V": 0.36}, {"member": "EtOH [ethanol]", "note": "C₂H₅O* + H* → EtOH. In r²SCAN+rVV10 its products lie 0.61 eV above that top, which can matter more to its rate. The step C₂H₅O* + H* → EtOH uses up a cell's 2 remaining acidic H, so by itself it can take at most 2 of its 6 molecules, and only thins the layer. The layer is crowded, in that its weakest molecule gains 0.3 eV less than a lone one in r²SCAN+rVV10. Any one molecule's loss can relieve that, so a fast loss may only thin the layer.", "r²SCAN+rVV10": 0.31, "rev-vdW-DF2": 0.24, "optB88-vdW": 0.26, "HSE06-D3(BJ)": 0.34, "ωB97M-V": 0.38}, {"member": "FC₆H₄NH₂ [4-fluoroaniline]", "note": "C₆H₅FN* + H* → FC₆H₄NH₂. In r²SCAN+rVV10 its products lie 0.52 eV above that top, which can matter more to its rate. The layer is crowded, in that its weakest molecule gains 0.3 eV less than a lone one in r²SCAN+rVV10. Any one molecule's loss can relieve that, so a fast loss may only thin the layer.", "rev-vdW-DF2": 0.78, "HSE06-D3(BJ)": 0.88, "ωB97M-V": 0.84}, {"member": "HBpin [pinacolborane]", "note": "C₆H₁₂BO₃* + H* → C₆H₁₃BO₃. In r²SCAN+rVV10 its products lie 0.82 eV above that top, which can matter more to its rate.", "r²SCAN+rVV10": 0.71, "rev-vdW-DF2": 0.64, "optB88-vdW": 0.64, "HSE06-D3(BJ)": 0.74, "ωB97M-V": 0.76}, {"member": "HCOOH [formic acid]", "note": "CHO₂* + H* → HCOOH. In r²SCAN+rVV10 its products lie 0.44 eV above that top, which can matter more to its rate. The layer is crowded, in that its weakest molecule gains 0.6 eV less than a lone one in r²SCAN+rVV10. Any one molecule's loss can relieve that, so a fast loss may only thin the layer. ", "rev-vdW-DF2": 0.97, "optB88-vdW": 0.99, "HSE06-D3(BJ)": 1.06, "ωB97M-V": 1.1}, {"member": "Hacac [acetylacetone (enol)]", "note": "C₅H₇O₂* + H* → Hacac. The layer is crowded, in that its weakest molecule gains 0.7 eV less than a lone one in r²SCAN+rVV10. Any one molecule's loss can relieve that, so a fast loss may only thin the layer.", "r²SCAN+rVV10": 1.15, "rev-vdW-DF2": 1.21, "optB88-vdW": 1.21, "HSE06-D3(BJ)": 1.09, "ωB97M-V": 1.21}, {"member": "HexSH [hexanethiol]", "note": "C₆H₁₃S* + H* → HexSH. In r²SCAN+rVV10 its products lie 0.69 eV above that top, which can matter more to its rate.", "r²SCAN+rVV10": 1.05, "rev-vdW-DF2": 1.06, "HSE06-D3(BJ)": 1.05, "ωB97M-V": 1.15}, {"member": "Hhfac [hexafluoroacetylacetone (enol)]", "note": "C₅HF₆O₂* + H* → Hhfac. In r²SCAN+rVV10 its products lie 0.88 eV above that top, which can matter more to its rate. The layer is crowded, in that its weakest molecule gains 0.9 eV less than a lone one in r²SCAN+rVV10. Any one molecule's loss can relieve that, so a fast loss may only thin the layer.", "r²SCAN+rVV10": 1.18, "rev-vdW-DF2": 1.04, "HSE06-D3(BJ)": 1.16, "ωB97M-V": 1.19}, {"member": "MeSH [methanethiol]", "note": "CH₃S* + H* → MeSH. Its top has no imaginary vibration among the atoms that were moved, so it's very flat, or needs more of the face to move. In r²SCAN+rVV10 its products lie 0.90 eV above that top, which can matter more to its rate.", "rev-vdW-DF2": 0.9, "optB88-vdW": 0.91, "HSE06-D3(BJ)": 0.97}, {"member": "OctSH [1-octanethiol]", "note": "C₈H₁₇S* + H* → OctSH. Its saddle is very loose, or another motion's. In r²SCAN+rVV10 its products lie 0.58 eV above that top, which can matter more to its rate. The layer is crowded, in that its weakest molecule gains 0.6 eV less than a lone one in r²SCAN+rVV10. Any one molecule's loss can relieve that, so a fast loss may only thin the layer.", "rev-vdW-DF2": 1.18, "optB88-vdW": 1.15, "HSE06-D3(BJ)": 1.23, "ωB97M-V": 1.15}, {"member": "PhCOOH [benzoic acid]", "note": "C₇H₅O₂* + H* → PhCOOH. Its saddle is very loose, or another motion's. In r²SCAN+rVV10 its products lie 0.37 eV above that top, which can matter more to its rate. The layer is crowded, in that its weakest molecule gains 0.3 eV less than a lone one in r²SCAN+rVV10. Any one molecule's loss can relieve that, so a fast loss may only thin the layer.", "r²SCAN+rVV10": 1.22, "rev-vdW-DF2": 1.22, "HSE06-D3(BJ)": 1.29, "ωB97M-V": 1.18}, {"member": "PhPO₃H₂ [phenylphosphonic acid]", "note": "C₆H₆O₃P* + H* → C₆H₆ + HO₃P*. A stretch of its way has no located saddle, and a higher one may lie there. Another reaction is quicker, but mostly turns back (C₆H₆O₃P* + H* → PhPO₃H₂). The layer is crowded, in that its weakest molecule gains 0.7 eV less than a lone one in r²SCAN+rVV10. Any one molecule's loss can relieve that, so a fast loss may only thin the layer.", "r²SCAN+rVV10": 2.77, "rev-vdW-DF2": 2.61, "optB88-vdW": 2.78, "HSE06-D3(BJ)": 2.83, "ωB97M-V": 2.96}, {"member": "PhSH [benzenethiol]", "note": "C₆H₅S* + H* → PhSH. In r²SCAN+rVV10 its products lie 0.35 eV above that top, which can matter more to its rate. The layer is crowded, in that its weakest molecule gains 0.5 eV less than a lone one in r²SCAN+rVV10. Any one molecule's loss can relieve that, so a fast loss may only thin the layer.", "r²SCAN+rVV10": 0.3, "rev-vdW-DF2": 0.26, "optB88-vdW": 0.25, "HSE06-D3(BJ)": 0.39}, {"member": "Si(nBu)(OH)₃ [butyltrihydroxysilane]", "note": "C₄H₁₁O₂Si* + H* → C₄H₁₀ + H₂O₂Si*. Another reaction is quicker, but mostly turns back (C₄H₁₁O₃Si* + H* → Si(nBu)(OH)₃).", "r²SCAN+rVV10": 2.53, "rev-vdW-DF2": 2.4, "optB88-vdW": 2.39, "HSE06-D3(BJ)": 2.67, "ωB97M-V": 2.6}, {"member": "Si(nPr)Cl₃ [trichloro(propyl)silane]", "note": "C₃H₇Cl₂OSi* + H* → C₃H₈Cl₂OSi. In r²SCAN+rVV10 its products lie 1.02 eV above that top, which can matter more to its rate. The layer is crowded, in that its weakest molecule gains 0.4 eV less than a lone one in r²SCAN+rVV10. Any one molecule's loss can relieve that, so a fast loss may only thin the layer.", "r²SCAN+rVV10": 0.75, "rev-vdW-DF2": 0.67, "optB88-vdW": 0.66, "HSE06-D3(BJ)": 0.78, "ωB97M-V": 0.8}, {"member": "SiH₃(nBu) [butylsilane]", "note": "C₄H₁₁OSi* + H* → C₄H₁₂OSi. In r²SCAN+rVV10 its products lie 1.25 eV above that top, which can matter more to its rate. The layer is crowded, in that its weakest molecule gains 0.4 eV less than a lone one in r²SCAN+rVV10. Any one molecule's loss can relieve that, so a fast loss may only thin the layer.", "r²SCAN+rVV10": 0.48, "rev-vdW-DF2": 0.4, "optB88-vdW": 0.42, "HSE06-D3(BJ)": 0.49, "ωB97M-V": 0.56}, {"member": "SiMe(NMe₂)₃ [tris(dimethylamino)(methyl)silane]", "note": "C₅H₁₅N₂OSi* + H* → C₅H₁₆N₂OSi. In r²SCAN+rVV10 its products lie 1.13 eV above that top, which can matter more to its rate.", "r²SCAN+rVV10": 0.86, "HSE06-D3(BJ)": 0.87, "ωB97M-V": 0.9}, {"member": "SiMe₂(C₂H₄CF₃)(NMe₂) [(dimethylamino)dimethyl(3,3,3-trifluoropropyl)silane]", "note": "C₅H₁₀F₃OSi* + H* → C₅H₁₁F₃OSi. In r²SCAN+rVV10 its products lie 1.27 eV above that top, which can matter more to its rate.", "r²SCAN+rVV10": 1.31, "rev-vdW-DF2": 1.22, "optB88-vdW": 1.29, "HSE06-D3(BJ)": 1.31, "ωB97M-V": 1.4}, {"member": "SiMe₂(NMe₂)₂ [bis(dimethylamino)dimethylsilane]", "note": "C₄H₁₂NOSi* + H* → C₄H₁₃NOSi. In r²SCAN+rVV10 its products lie 1.31 eV above that top, which can matter more to its rate. The layer is crowded, in that its weakest molecule gains 0.3 eV less than a lone one in r²SCAN+rVV10. Any one molecule's loss can relieve that, so a fast loss may only thin the layer.", "r²SCAN+rVV10": 0.45, "rev-vdW-DF2": 0.39, "optB88-vdW": 0.4, "HSE06-D3(BJ)": 0.48, "ωB97M-V": 0.55}, {"member": "SiMe₂(nBu)(NMe₂) [butyl(dimethylamino)dimethylsilane]", "note": "C₆H₁₅OSi* + H* → C₆H₁₆OSi. The layer is crowded, in that its weakest molecule gains 0.4 eV less than a lone one in r²SCAN+rVV10. Any one molecule's loss can relieve that, so a fast loss may only thin the layer.", "rev-vdW-DF2": 0.36, "optB88-vdW": 0.36, "HSE06-D3(BJ)": 0.47, "ωB97M-V": 0.53}, {"member": "SiMe₂(nOct)(NMe₂) [(dimethylamino)dimethyl(octyl)silane]", "note": "C₁₀H₂₃OSi* + H* → C₁₀H₂₄OSi. In r²SCAN+rVV10 its products lie 1.54 eV above that top, which can matter more to its rate. The layer is crowded, in that its weakest molecule gains 0.5 eV less than a lone one in r²SCAN+rVV10. Any one molecule's loss can relieve that, so a fast loss may only thin the layer.", "r²SCAN+rVV10": 0.39, "rev-vdW-DF2": 0.32, "optB88-vdW": 0.34, "HSE06-D3(BJ)": 0.4, "ωB97M-V": 0.48}, {"member": "SiMe₂Cl₂ [dichlorodimethylsilane]", "note": "C₂H₆ClOSi* + H* → C₂H₇ClOSi. In r²SCAN+rVV10 its products lie 0.72 eV above that top, which can matter more to its rate. The layer is crowded, in that its weakest molecule gains 0.9 eV less than a lone one in r²SCAN+rVV10. Any one molecule's loss can relieve that, so a fast loss may only thin the layer.", "rev-vdW-DF2": 0.59, "HSE06-D3(BJ)": 0.71, "ωB97M-V": 0.76}, {"member": "SiMe₃(NEt₂) [(diethylamino)trimethylsilane]", "note": "C₃H₉OSi* + H* → C₃H₁₀OSi. In r²SCAN+rVV10 its products lie 0.95 eV above that top, which can matter more to its rate.", "r²SCAN+rVV10": 0.47, "rev-vdW-DF2": 0.38, "optB88-vdW": 0.4, "HSE06-D3(BJ)": 0.49, "ωB97M-V": 0.55}, {"member": "SiMe₃(NHSiMe₃) [hexamethyldisilazane]", "note": "C₃H₉OSi* + H* → C₃H₁₀OSi. In r²SCAN+rVV10 its products lie 0.95 eV above that top, which can matter more to its rate.", "r²SCAN+rVV10": 0.47, "rev-vdW-DF2": 0.38, "optB88-vdW": 0.4, "HSE06-D3(BJ)": 0.49, "ωB97M-V": 0.55}, {"member": "SiMe₃(NMe₂) [(dimethylamino)trimethylsilane]", "note": "C₃H₉OSi* + H* → C₃H₁₀OSi. In r²SCAN+rVV10 its products lie 1.05 eV above that top, which can matter more to its rate.", "r²SCAN+rVV10": 0.56, "rev-vdW-DF2": 0.49, "optB88-vdW": 0.5, "HSE06-D3(BJ)": 0.61, "ωB97M-V": 0.6}, {"member": "SiMe₃Cl [chlorotrimethylsilane]", "note": "C₃H₉OSi* + H* → C₃H₁₀OSi. In r²SCAN+rVV10 its products lie 0.91 eV above that top, which can matter more to its rate.", "r²SCAN+rVV10": 0.47, "rev-vdW-DF2": 0.35, "optB88-vdW": 0.39, "HSE06-D3(BJ)": 0.48}, {"member": "SiPh(OMe)₃ [trimethoxy(phenyl)silane]", "note": "C₈H₁₁O₃Si* + H* → C₈H₁₂O₃Si. In r²SCAN+rVV10 its products lie 1.41 eV above that top, which can matter more to its rate.", "r²SCAN+rVV10": 0.64, "rev-vdW-DF2": 0.56, "HSE06-D3(BJ)": 0.68, "ωB97M-V": 0.71}, {"member": "aniline", "note": "C₆H₆N* + H* → aniline. In r²SCAN+rVV10 its products lie 0.90 eV above that top, which can matter more to its rate. The layer is crowded, in that its weakest molecule gains 0.3 eV less than a lone one in r²SCAN+rVV10. Any one molecule's loss can relieve that, so a fast loss may only thin the layer.", "r²SCAN+rVV10": 0.21, "rev-vdW-DF2": 0.16, "optB88-vdW": 0.16, "HSE06-D3(BJ)": 0.21, "ωB97M-V": 0.24}, {"member": "benzotriazole", "note": "C₆H₄N₃* + H* → benzotriazole. In r²SCAN+rVV10 its products lie 1.38 eV above that top, which can matter more to its rate. The layer is crowded, in that its weakest molecule gains 0.5 eV less than a lone one in r²SCAN+rVV10. Any one molecule's loss can relieve that, so a fast loss may only thin the layer.", "r²SCAN+rVV10": 0.04, "rev-vdW-DF2": 0.05, "optB88-vdW": 0.1, "HSE06-D3(BJ)": 0.07, "ωB97M-V": 0.16}, {"member": "ethanedithiol [1,2-ethanedithiol]", "note": "C₂H₅S₂* + H* → ethanedithiol. In r²SCAN+rVV10 its products lie 0.85 eV above that top, which can matter more to its rate. The layer is crowded, in that its weakest molecule gains up to 0.3 eV less than a lone one in r²SCAN+rVV10. Any one molecule's loss can relieve that, so a fast loss may only thin the layer.", "r²SCAN+rVV10": 0.33, "rev-vdW-DF2": 0.27, "optB88-vdW": 0.27, "HSE06-D3(BJ)": 0.41, "ωB97M-V": 0.47}, {"member": "nPrCOOH [butanoic acid]", "note": "C₄H₇O₂* + H* → nPrCOOH. In r²SCAN+rVV10 its products lie 0.79 eV above that top, which can matter more to its rate. The layer is crowded, in that its weakest molecule gains 0.6 eV less than a lone one in r²SCAN+rVV10. Any one molecule's loss can relieve that, so a fast loss may only thin the layer.", "rev-vdW-DF2": 0.75, "optB88-vdW": 0.78, "HSE06-D3(BJ)": 0.83, "ωB97M-V": 0.9}, {"member": "phenol", "note": "C₆H₅O* + H* → phenol. In r²SCAN+rVV10 its products lie 0.66 eV above that top, which can matter more to its rate. The layer is crowded, in that its weakest molecule gains 0.3 eV less than a lone one in r²SCAN+rVV10. Any one molecule's loss can relieve that, so a fast loss may only thin the layer.", "r²SCAN+rVV10": 0.54, "rev-vdW-DF2": 0.51, "optB88-vdW": 0.49, "HSE06-D3(BJ)": 0.59}, {"member": "pyrrole", "note": "C₄H₄N* + H* → pyrrole.", "rev-vdW-DF2": 0.57, "HSE06-D3(BJ)": 0.67, "ωB97M-V": 0.71}, {"member": "tBuCOOH [pivalic acid]", "note": "C₅H₉O₂* + H* → tBuCOOH. In r²SCAN+rVV10 its products lie 0.69 eV above that top, which can matter more to its rate. The layer is crowded, in that its weakest molecule gains 0.8 eV less than a lone one in r²SCAN+rVV10. Any one molecule's loss can relieve that, so a fast loss may only thin the layer.", "rev-vdW-DF2": 0.87, "optB88-vdW": 0.87, "HSE06-D3(BJ)": 1.01, "ωB97M-V": 1.03}, {"member": "triazole [1,2,4-triazole]", "note": "triazole* → triazole. Its saddle is very loose, or another motion's. In r²SCAN+rVV10 its products lie 0.98 eV above that top, which can matter more to its rate.", "r²SCAN+rVV10": 0.8, "rev-vdW-DF2": 0.88, "optB88-vdW": 0.88, "HSE06-D3(BJ)": 0.73}]}, {"quantity": "the fastest reaction's effective free-energy barrier G at 250 °C, in eV, such that its rate for a site is (kT/h) exp(−G/kT)"}]}